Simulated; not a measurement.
{"formula": "CrRh3S4", "space_group": "P-43m", "property": "optical response and colour of a metal", "method": {"name": "r²SCAN", "program": "dft", "known_error": "In our tests on 21 metals, its reflectance near 633 nm missed the measured one by 4 percentage points in the median, but by 19 to 28 in copper, TiN and AuAl₂, and in an earlier test by 38 in VN."}, "notes": ["The spectrum is that of independent particles, without local fields or spin–orbit coupling. The free electrons' damping isn't calculated, but taken as 0.1 eV. The transitions between bands are smeared by 0.1 eV, and their lifetimes, which would smooth peaks and dips, are left out.", "A reflectance is a flat surface's at normal incidence, and the colour is that of its mirror reflection in daylight. They and ε are means over polarisations. The film is free-standing and has that mean ε, and the sunlight is AM1.5G. The sphere is far smaller than the wavelength, and a value for a range is a mean over photon energy.", "The lowest plasmon is taken as the first energy at which ε₁ rises through zero with an ε₂ under 2, or under 5 if that zero is sharp. The strongest peak of energy loss can lie far higher."], "values": {"unscreened_plasma_energy_of_free_electrons_eV": 2.02, "lowest_plasmon_eV": 4.64, "interband_onset_eV": null, "width_of_clear_window_above_plasmon_eV": 0.0, "reflectance_percent": {"450 nm": 47, "550 nm": 56, "633 nm": 49, "650 nm": 47}, "permittivity_at_633_nm": {"ε1": 10, "ε2": 20}, "interband_ε2": {"0.5 eV": 34, "0.75 eV": 26, "1 eV": 18, "1.25 eV": 9.8, "1.5 eV": 17, "2 eV": 22, "3 eV": 11, "5 eV": 2.6}, "colour_CIELAB": {"L*": 78, "a*": -3, "b*": 6, "C*": 7}, "sunlight_absorbed_by_an_opaque_piece_percent": 51, "daylight_through_a_10_nm_film_percent": 23, "absorption_of_a_small_sphere_in_water_um2_per_um3": {"400 to 700 nm": 17, "700 to 1350 nm": 5.7}, "mean_interband_ε2_from_800_to_2500_nm": 19}, "structure": {"cell": {"a": 5.436}, "sites": [["Cr", "1a", 0, 0, 0], ["Rh", "3d", 0.5, 0, 0], ["S", "4e", 0.231, 0.231, 0.231]], "relaxed_in": "r²SCAN", "starting_structure": "a calculated one from the Alexandria database"}, "ground_state": {"method": "r²SCAN", "program": "dft", "energy_above_hull_meV_per_atom": 205, "magnetic_order": "none"}, "notes_on_the_results": {"notes": ["The mean ε₁ first rises through zero at 0.27 eV, but with an ε₂ of 57 that is too damped to count as a plasmon. The lowest zero that is sharp, or has little loss, is the plasmon at 4.64 eV.", "Up to 8 eV, the mean ε₂ of the transitions between bands has local peaks of 25 at 2.1 eV and 5.3 at 6.9 eV. It is already over 1 at 0.3 eV, the lowest energy that is looked at, so no onset is given. It is over 1 at the plasmon, so no clear window, in which it would stay under 1, opens there.", "Between 0.5 and 5 eV, a small sphere of it in water absorbs with its most prominent peak at 4.35 eV, where its cross-section for each volume is 110 μm² per μm³ and ε is −1.9 + 3.5i. The sphere's plasmon needs ε₁ near −3.5 and a small ε₂."]}, "run_times": {"this_property": ["r²SCAN single point with independent-particle optics (8 atoms, 500 k-points, 114 bands, k·p interpolation between the k-points): 49 s on 4 vCPUs (AMD EPYC)."]}}